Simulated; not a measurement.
{"material": "amorphous Si₅₆Ca₄₄ oxynitride with 18% N", "nominal_atomic_percent": {"Ca": 18.1, "N": 10.6, "O": 48.27, "Si": 23.03}, "how_its_cells_were_made": "The learned potential PET-MAD-S 1.6 cooled 6 melts of about 97 atoms (starting temperature 3700 to 4200 K) at 82 to 92 K/ps, with its pressure corrected to DFT's, to 45% of their starting temperature, and then to 300 K in a few ps. VASP, in r²SCAN+rVV10 without spin, then relaxed each glass's atoms and volume at 0 K. Springs kept the hot anions from pairing. So fast a quench leaves more disorder than a real glass has, and the composition may really crystallise or unmix.", "cell": "Number 6 of 6. One cell's values scatter about the glass's.", "atoms_in_the_cell": {"Ca": 18, "N": 12, "O": 48, "Si": 24}, "structure": {"method": "A learned potential's quench, last relaxed in r²SCAN+rVV10 by our DFT code.", "cubic_cell_side_angstrom": 11.1, "positions_angstrom": {"Ca": [[3.21, 6.32, 9.71], [0.05, 5.74, 8.22], [2.87, 5.88, 2.36], [0.32, 10.73, 9.61], [0.85, 4.05, 5.2], [3.76, 0.54, 1.81], [5.78, 8.71, 0.14], [6.53, 4.6, 7.43], [9.86, 9.04, 6.91], [1.67, 10.6, 5.45], [9.59, 1.94, 7.64], [10.07, 5.62, 2.27], [7.71, 7.94, 3.54], [0.08, 0.27, 1.93], [7.26, 11.08, 2.74], [4.44, 3.27, 4.37], [0.82, 7.97, 0.43], [5.46, 8.09, 7.43]], "N": [[0.74, 3.28, 1.13], [3.13, 7.75, 7.35], [7.77, 5.53, 10.04], [5.45, 8.03, 4.13], [9.62, 7.24, 0.27], [8.01, 8.73, 10.07], [2.39, 3.98, 3.46], [5.8, 6.49, 0.93], [6.99, 0.27, 9.77], [7.8, 1.54, 1.2], [6.21, 3.84, 1.69], [3.56, 1.12, 5.81]], "O": [[5.16, 9.78, 2.07], [4.97, 4.53, 10.46], [1.94, 1.39, 2.63], [5.23, 5.42, 3.5], [9.94, 4.8, 4.38], [0.2, 3.55, 7.39], [1.71, 8.15, 5.05], [1.6, 4.13, 9.54], [4.87, 3.3, 6.74], [3.02, 8.21, 2.77], [0.73, 7.14, 2.69], [5.51, 6.67, 9.24], [5.3, 9.57, 8.99], [5.84, 10.58, 5.67], [8.81, 4.01, 1.13], [8.2, 3.75, 6.25], [3.47, 8.31, 10.93], [0.33, 1.73, 9.14], [0.87, 9.81, 3.33], [7.98, 9.16, 1.68], [1.58, 5.77, 0.33], [2.5, 9.92, 9.06], [3.62, 2.91, 1.17], [3.5, 6.26, 5.05], [7.75, 5.89, 2.82], [10.64, 0.02, 5.91], [9.4, 0.35, 3.43], [10.36, 4.6, 10.28], [2.62, 2.46, 7.89], [5.69, 2.13, 10.77], [10.02, 2.35, 5.1], [9.38, 7.09, 8.39], [4.27, 10.99, 10.71], [9.4, 10.74, 8.64], [0.83, 9.39, 7.36], [8.22, 2.83, 9.9], [5.98, 6.23, 6.05], [5.29, 1.16, 3.64], [4.81, 1.1, 8.29], [8.16, 0.71, 5.86], [1.26, 5.94, 6.38], [8.02, 3.08, 3.57], [1.24, 7.57, 9.26], [1.87, 10.36, 0.43], [10.25, 9.89, 0.36], [8.22, 9.32, 5.17], [7.44, 9.7, 7.52], [3.74, 10.2, 4.17]], "Si": [[7.39, 10.38, 6.02], [5.04, 3.35, 0.52], [6.08, 5.82, 10.5], [1.2, 2.89, 8.49], [2.4, 7.0, 6.03], [9.01, 8.85, 0.47], [4.42, 8.98, 3.26], [2.0, 2.95, 2.21], [3.06, 9.83, 10.59], [5.1, 6.53, 4.75], [5.29, 0.02, 9.37], [1.48, 8.36, 3.44], [1.95, 8.6, 8.2], [4.64, 0.31, 4.87], [7.73, 3.03, 1.96], [8.79, 4.24, 10.61], [6.32, 5.51, 2.2], [9.61, 0.76, 4.94], [8.75, 7.1, 9.88], [7.97, 10.13, 9.07], [7.28, 1.65, 10.73], [8.95, 3.63, 4.84], [4.0, 2.0, 7.18], [0.83, 4.37, 11.01]]}}, "density": {"method": "The volume that VASP's r²SCAN+rVV10 gave after the learned potential's quench.", "known_error": "It was 4% from the measured density (root mean square) in 45 oxide glasses and dense films.", "g_per_cm3": 2.83}, "thermal_conductivity": {"method": "Calculated by the harmonic theory of Allen and Feldman, in r²SCAN+rVV10 without spin, by our plane-wave PAW DFT code. That relaxed the cell's atoms again at its volume, to 0.003 eV/Å, and found its force constants by perturbation theory, at 500 eV and Γ. They were interpolated to 4×4×4 wavevectors, with the long-ranged forces of the Born charges. A mode's diffusivity sums its couplings to the others by the heat flux, and we gave that sum's delta function a Gaussian's standard deviation of 1.3 meV, which is four spacings of the lower half of the modes. The modes have Bose–Einstein statistics, and the structure is frozen at every temperature. Anharmonicity, the long free paths of sound waves, any electrons' heat and a film's interfaces are left out.", "known_error": "It usually reads low, and it failed its check on films. For about 55 bulk oxide glasses at room temperature, it gave a median 0.8 of the measured value, and 0.65 to 1.1 for eight in ten. About a quarter of those were measured as diffusivities, which we multiplied by our own heat capacities. For 19 oxide and nitride films the median was 0.8 too, but that range was 0.5 to 1.6, and it predicted the changes between one laboratory's films no better than assuming none. In–Zn and In–Ga–Zn oxides read 0.45 to 0.75, and no oxide of Hf or Zr could be checked. Other temperatures are nearly unchecked, and the cold values can be much lower still, as Si₃N₄'s was at 100 K.", "at_300_k_w_per_m_k": 0.844, "along_x_y_and_z_at_300_k_w_per_m_k": [0.827, 0.846, 0.86], "by_temperature_w_per_m_k": {"100 K": 0.456, "150 K": 0.619, "200 K": 0.723, "250 K": 0.793, "300 K": 0.844, "400 K": 0.912, "500 K": 0.953, "600 K": 0.979}}, "dielectric_response": {"method": "Perturbation theory in r²SCAN+rVV10 by our DFT code, on a shifted 2×2×2 mesh, with the ions' part from the harmonic modes at Γ. One soft mode can dominate that part in a cell.", "known_error": "These weren't themselves checked against measurements. In 356 oxide cells both constants were a median 2% above those of a method in VASP, whose static constant erred by about 25% against measured oxides. That one was 1.6 to 1.8 times too high for five of nine films with much La or Zr, and only 0.4 to 0.6 of the four highest measured constants, those of Nb₂O₅, SrTa₂O₆, LaLuO₃ and a bismuth borate.", "electronic_dielectric_constant": 2.93, "static_dielectric_constant": 8.87, "mean_born_charges_e": {"Ca": 2.37, "N": -2.15, "O": -1.87, "Si": 3.04}}, "run_times": ["r²SCAN+rVV10 relaxation, perturbation theory with a field and Allen–Feldman sums in our DFT code (102 atoms): 591 s on 16 vCPUs (AMD EPYC)."]}